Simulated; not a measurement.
{"formula": "RhPdPtSb", "space_group": "P4/nmm", "property": "electric field gradients and quadrupole couplings", "method": {"name": "r²SCAN", "program": "our DFT code", "known_error": "These runs use's own PAW data, which differ from the ground state's."}, "notes": ["The gradients are for atoms at rest. Vzz is the tensor's principal value of largest size. A coupling is the size of eQVzz/h, for the isotope's tabulated quadrupole moment Q (Stone, IAEA, INDC(NDS)-0833, 2021).", "Spin–orbit coupling is left out, which can move the gradients at and beside Pt and Sb. In our tests it moved some heavy elements' by next to nothing, and Bi's in Bi₂Se₃ by over half.", "We haven't compared a gradient at Pt with measurement, so the known error doesn't cover it."], "caution": "Some of these results are doubtful; see the notes after them.", "structure": {"origin_choice": 2, "cell": {"a": 4.15, "c": 7.401}, "sites": [["Rh", "2a", 0.75, 0.25, 0], ["Pd", "2c", 0.25, 0.25, 0.2525], ["Pt", "2b", 0.75, 0.25, 0.5], ["Sb", "2c", 0.25, 0.25, 0.7674]], "relaxed_in": "r²SCAN", "starting_structure": "a calculated one from the Alexandria database"}, "values": {"sites": {"Rh": {"Vzz_1e21_V_per_m2": 2.56, "asymmetry": 0.0}, "Pd": {"Vzz_1e21_V_per_m2": -4.98, "asymmetry": 0.0, "isotope": "105Pd", "quadrupole_coupling_size_MHz": 79.5, "highest_NQR_line_MHz": 23.8}, "Pt": {"Vzz_1e21_V_per_m2": 10.9, "asymmetry": 0.0, "Vzz_axis": "along c"}, "Sb": {"Vzz_1e21_V_per_m2": -0.68, "asymmetry": 0.0, "isotope": "121Sb", "quadrupole_coupling_size_MHz": 8.91, "highest_NQR_line_MHz": 2.67}}}, "ground_state": {"method": "r²SCAN", "program": "our DFT code", "energy_above_hull_meV_per_atom": 84, "magnetic_order": "none"}, "notes_on_the_results": {"notes": ["By Löwdin's projections in our DFT code, Pt's d orbitals hold 9.14 electrons, and dxy + dx²−y² − (dxz + dyz)/2 − dz² is +0.03, with z along the axis of Vzz. These counts move charge from anions to cations, so they compare only between sites with like neighbours, and to about 0.03 electron. A positive imbalance makes Vzz more positive, but uneven p orbitals, which aren't counted, often outweigh it.", "The gradient at Pd and Pt is what is left of large parts that cancel. In our repeats of gradients over 0.3 × 10²¹ V/m² that passed our other checks, our DFT code's and VASP's sizes differed by over a quarter at 3 of 36 sites of Pd.", "At Rh, Pd and Sb, a coarser mesh of k-points may change the gradient by up to a quarter, or by 0.04 × 10²¹ V/m² where it is small."]}, "run_times": {"this_property": ["Our DFT code, r²SCAN single point with electric field gradients (8 atoms, 3,150 k-points): 57 s on 4 vCPUs (Intel Xeon).", "Our DFT code, r²SCAN single point with electric field gradients on a coarser k-mesh as a check (8 atoms, 1,440 k-points): 26 s on 4 vCPUs (Intel Xeon).", "Our DFT code, r²SCAN single point (8 atoms, 720 k-points): 51 s on 4 vCPUs (Intel Xeon).", "Together these used 8.9 vCPU-minutes."]}}